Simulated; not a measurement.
{"formula": "Ba3Sc2TeO9", "space_group": "P6_3mc", "property": "Seebeck coefficient against doping and temperature", "of": {"carriers": "holes"}, "method": {"name": "Boltzmann equation at a constant relaxation time, on HSE06's bands with spin–orbit coupling, as our own script fitted them to its levels and r²SCAN's", "program": "The DFT code and BoltzTraP2 26.3.1", "known_error": "In our only tests with gaps over 1 eV in r²SCAN, on three oxides and TiCoSb, whose gaps reach 2.2 eV, it fell short of all 14 measured coefficients, typically by a third. Our checks add no k-points between the lines that a note describes, so a value can occasionally be off by several times what they show, above all where many bands cross near an edge, as in a supercell."}, "notes": ["Each mass is that of one parabolic band with as many holes and the same conductivity or Seebeck coefficient.", "The values without an axis are for grains of all orientations side by side.", "While one sign of carrier conducts, the coefficient depends on how the relaxation time changes with energy, and not on its length. The second set of values has scattering in proportion to the density of states, which in doped crystals missed measurements by more, nearly always falling short, and sometimes had the wrong sign.", "Doping only moves the Fermi level in the static crystal's bands, which is crude at 10²¹ per cm³. Phonon drag and polarons are left out, and whether the crystal can be so doped or so heated isn't calculated.", "The remaining notes are on the crystal's structure and ground state.", "The gap in r²SCAN is typically 20 to 30% too narrow, by our tests."], "caution": "Some of these results are doubtful; see the notes after them.", "structure": {"cell": {"a": 5.89, "c": 14.598}, "sites": [["Ba", "2a", 0, 0, 0], ["Ba", "2b", "1/3", "2/3", 0.1515], ["Ba", "2b", "1/3", "2/3", 0.836], ["Sc", "2a", 0, 0, 0.2405], ["Sc", "2b", "1/3", "2/3", 0.5986], ["Te", "2b", "1/3", "2/3", 0.4018], ["O", "6c", 0.1631, 0.8369, 0.6629], ["O", "6c", 0.1765, 0.8235, 0.3286], ["O", "6c", 0.4838, 0.5162, 0.4839]], "relaxed_in": "r²SCAN", "starting_structure": "a guess, made by putting other elements into another crystal's structure, and relaxing or resizing it with learned potentials"}, "values": {"net_doping_per_cm3": [1e+18, 1e+19, 1e+20, 1e+21], "seebeck_coefficient_microvolt_per_K": {"300 K": [612, 416, 240, 120], "600 K": [765, 567, 372, 198], "900 K": [826, 628, 431, 240]}, "seebeck_coefficient_with_scattering_by_density_of_states_microvolt_per_K": {"300 K": [493, 297, 120, 28], "600 K": [641, 443, 251, 103], "900 K": [731, 533, 338, 167]}, "seebeck_coefficient_by_axis_microvolt_per_K": {"a": {"300 K": [611, 416, 240, 125], "600 K": [770, 572, 377, 203], "900 K": [830, 632, 434, 243]}, "c": {"300 K": [null, null, null, null], "600 K": [null, null, null, null], "900 K": [null, null, null, null]}}, "conductivity_over_relaxation_time_1e18_per_ohm_m_s": {"300 K": [0.012, 0.12, 1.1, 8.2], "600 K": [0.008, 0.079, 0.78, 6.9], "900 K": [0.0064, 0.064, 0.64, 6.0]}, "conductivity_over_relaxation_time_by_axis_1e18_per_ohm_m_s": {"a": {"300 K": [0.015, 0.15, 1.4, 10], "600 K": [0.01, 0.1, 1.0, 9.0], "900 K": [0.0085, 0.084, 0.84, 7.9]}, "c": {"300 K": [null, null, null, null], "600 K": [null, null, null, null], "900 K": [null, null, null, null]}}, "fermi_level_below_the_valence_band_top_eV": {"300 K": [-0.11, -0.05, 0.01, 0.1], "600 K": [-0.31, -0.19, -0.07, 0.06], "900 K": [-0.54, -0.36, -0.18, 0.01]}, "conductivity_mass_in_electron_masses": {"300 K": [2.3, 2.3, 2.6, 3.5], "600 K": [3.5, 3.5, 3.6, 4.1], "900 K": [4.4, 4.4, 4.4, 4.7]}, "seebeck_mass_in_electron_masses": {"300 K": [2.5, 2.5, 2.9, 4.5], "600 K": [4.1, 4.1, 4.2, 4.7], "900 K": [4.4, 4.4, 4.4, 4.5]}, "highest_power_factor_over_relaxation_time_1e10_W_per_m_K2_s": {"300 K": 12, "600 K": 27, "900 K": 34}, "doping_at_that_power_factor_per_cm3": {"300 K": 1e+21, "600 K": 1e+21, "900 K": 1e+21}, "seebeck_coefficient_at_that_power_factor_microvolt_per_K": {"300 K": 120, "600 K": 198, "900 K": 240}, "gap_of_these_bands_eV": 4.97}, "ground_state": {"method": "r²SCAN", "program": "dft", "energy_above_hull_meV_per_atom": 0, "magnetic_order": "none"}, "notes_on_the_results": {"notes": ["The bands are r²SCAN's, corrected by a fit to HSE06's own levels at 24 k-points. Near the edges the fit misses a point that is left out of it by about 4 meV, on average.", "The bands have a gap of 4.97 eV, against a gap of 3.98 eV in r²SCAN with spin–orbit coupling.", "The sums count the calculated bands' states within 1.2 eV of the band edges, with BoltzTraP2's limit on the Fermi function's argument (fd._FD_XMAX) set to 60. For the second set, our script finds the mean squared velocity at each energy in bins of 0.005 meV, on up to eight randomly shifted k-meshes.", "BoltzTraP2 interpolated the bands from 63 k-points that symmetry leaves distinct, and misses further points near the edges by about 2 meV. The crystal's lattice planes lie up to 14.6 Å apart, so each k-point near a band edge was put on a line of 12 across the zone, at right angles to those planes. As a check, the sums were repeated with lines of half as many, and with a Fourier series that is smoother from one line to the next, each time with other random shifts. That changes the given tables of Seebeck coefficients and conductivities by 4% or less, with a coefficient's size taken as at least 86 μV/K and at most 500. Any that it changes by over 5%, or doesn't give, is null, as is an axis's coefficient wherever its conductivity is. So is any mass or power factor that rests on one, or itself changes by over 10%, or whose best doping isn't settled.", "The highest power factor is sought among the dopings of 10¹⁷ to 10²¹ per cm³ that give the coefficient the carriers' own sign, and leave the Fermi level within 0.5 eV of the gap. At 300, 600 and 900 K it is still rising at one of those limits."]}, "run_times": {"this_property": ["r²SCAN+SOC single point with band energies, 4 runs (30 atoms, 32 k-points): from 31 s (bands at 27 k-points) to 87 s (bands at 16 k-points) on 16 vCPUs, summing to 3.3 min.", "Gaussian-process model of a hybrid's correction to the bands, 3 runs: 1 s each on 4 vCPUs (Intel Xeon), summing to 3 s.", "HSE06+SOC single point with band energies, 3 runs (30 atoms, 18 k-points, bands at 6 k-points, light settings): 8.3 to 11 min each on 32 vCPUs (Intel Xeon), summing to 30 min.", "r²SCAN+SOC single point with band energies (30 atoms, 32 k-points, bands at 47 k-points): 95 s on 16 vCPUs (Intel Xeon).", "BoltzTraP2, band interpolation and Boltzmann transport, 3 runs (30 atoms, 42 bands): from 35 s (36 irreducible k-points) to 51 s (63 irreducible k-points) on 4 vCPUs (AMD EPYC), summing to 2.0 min.", "Together these used 17 vCPU-hours."]}}